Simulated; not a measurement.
{"formula": "Ti6InGa", "space_group": "Pm-3", "property": "magnetic ground state among collinear orders", "method": {"name": "r²SCAN", "program": "dft", "known_error": "On metals with no moment on V to Ni or in an f shell in our tests, it told rightly whether a magnet has a net moment or is an antiferromagnet in 4 of 7, gave moments to 7 of 18 that have no magnetic order, and made weak magnets' moments several times too large. Its competing phases and elements may have used any of our builds. Put on one zero, their energies agreed within 0.13 meV per atom in nine of ten, but about one magnetic run in fifty ended in another state."}, "notes": ["The moments are spins alone, and a site's is that within a sphere whose radius is about 0.4 of its atom's shortest bond.", "r²SCAN can give a metal moments that are too large, or that the real one lacks, and can choose the wrong order."], "caution": "Some of these results are doubtful; see the notes after them.", "values": {"magnetic_order": "antiferromagnetic", "kind_of_order_is_decided_in_this_method": true, "net_moment_μB_per_formula_unit": 0.0, "site_moments_μB": {"Ti": [0.62, -0.62, 0.44, -0.44, 0.0]}, "list_of_orders": [{"order": "the ground state's order (spins opposed in half of the Ti–Ti pairs at 2.53 Å, half at 2.62 Å and all at 3.15 Å)", "energy_meV_per_magnetic_atom": -10.9}, {"order": "spins opposed in all of the Ti–Ti pairs at 2.53 Å, all at 2.62 Å and half at 3.15 Å (0.2 μB on Ti)", "energy_meV_per_magnetic_atom": -3.6}, {"order": "spins opposed in all of the Ti–Ti pairs at 2.53 Å, all at 2.62 Å and half at 3.15 Å (0.3 μB on only 2/3 of the Ti)", "energy_meV_per_magnetic_atom": -3.5}, {"order": "spins opposed in all of the Ti–Ti pairs at 2.53 Å and all at 2.62 Å (0.4 μB on only 1/3 of the Ti)", "energy_meV_per_magnetic_atom": -3.4}, {"order": "parallel spins (0.2 μB on Ti)", "energy_meV_per_magnetic_atom": 0}]}, "structure": {"cell": {"a": 5.158}, "sites": [["Ti", "6f", 0.2546, 0, 0.5], ["In", "1a", 0, 0, 0], ["Ga", "1b", 0.5, 0.5, 0.5]], "relaxed_in": "r²SCAN", "starting_structure": "a calculated one from the Open Quantum Materials Database"}, "ground_state": {"method": "r²SCAN", "program": "dft", "energy_above_hull_meV_per_atom": 28}, "notes_on_the_results": {"notes": ["By their coarse meshes of k-points, the list's energies can be several meV off.", "Spins are opposed in half of the Ti–Ti pairs at 2.53 Å and in half at 2.63 Å.", "This is the lowest state found from ten collinear starts. The list's distances and energies, per magnetic atom, are from rougher runs with fewer k-points, on the structure relaxed from parallel spins. With the two compared states relaxed and with the full k-points, this state lies 12.2 meV per magnetic atom below parallel spins. The list leaves out further states, from −2.1 up. The atoms that count as magnetic here are 2/3 of the Ti."]}}